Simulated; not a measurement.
{"formula": "NaLiO", "space_group": "P4/nmm", "property": "relaxed structure and formation energy", "method": {"name": "r²SCAN", "program": "dft", "known_error": "On oxides and halides in our tests, it missed measured formation enthalpies by 0.07 eV per atom and volumes by 1% on average. Its competing phases and elements may have used any of our builds. Put on one zero, their energies agreed within 0.13 meV per atom in nine of ten, but about one magnetic run in fifty ended in another state."}, "notes": ["A learned potential took the relaxation's first steps, and DFT finished it. No distortion of lower symmetry was looked for, except any that an order of spins or orbitals brings, so the crystal may be unstable against one.", "The hull is built from a list of measured and predicted phases of these elements, in the same method. Most of those were relaxed by a learned potential and then loosely by DFT, which in a few left the potential's cell as it was.", "The formation energy is relative to bcc Na, bcc Li and O₂ molecules.", "The gap in r²SCAN is typically 20 to 30% too narrow, by our tests."], "structure": {"origin_choice": 2, "cell": {"a": 3.347, "c": 5.306}, "sites": [["Na", "2c", 0.25, 0.25, 0.3562], ["Li", "2a", 0.75, 0.25, 0], ["O", "2c", 0.25, 0.25, 0.8001]], "relaxed_in": "r²SCAN", "before_relaxation": {"source": "a calculated one from the Open Quantum Materials Database", "space_group": "P4/nmm", "origin_choice": 2, "cell": {"a": 3.389, "c": 5.208}, "sites": [["Na", "2c", 0.25, 0.25, 0.3562], ["Li", "2a", 0.75, 0.25, 0], ["O", "2c", 0.25, 0.25, 0.7998]]}}, "values": {"formation_energy_eV_per_atom": -1.661, "energy_above_hull_meV_per_atom": 8, "cohesive_energy_eV_per_atom": 3.49, "band_gap_eV": 4.22, "gap_is_direct": true, "least_direct_gap_eV": 4.22, "density_g_per_cm3": 2.57, "volume_Å3_per_atom": 9.91, "magnetic_order": "none", "dimensions_of_bonding": 3, "is_polar": false, "nearest_neighbours_Å": {"Li–O": 1.98, "Na–O": 2.35}, "neighbours": {"Na": "5 O (1 at 2.35 and 4 at 2.51 Å) [NaO₅ square pyramid; 1 more O at 2.95 Å]", "Li": "4 O at 1.98 Å [LiO₄ tetrahedron, angles 107 to 115°]", "O": "4 Li at 1.98 Å and 5 Na (1 at 2.35 and 4 at 2.51 Å)"}, "shortest_distances_of_other_pairs_Å": {"Li–Li": 2.37, "Na–Li": 2.52, "Na–Na": 2.82}, "lowest_mixture_of_other_formulas": [{"formula": "Li2O", "space_group": "Fm-3m", "share_of_atoms": 0.5, "formation_energy_eV_per_atom": -1.982, "structure_is_from": "the Materials Project"}, {"formula": "Na2O", "space_group": "Fm-3m", "share_of_atoms": 0.5, "formation_energy_eV_per_atom": -1.356, "structure_is_from": "the Materials Project"}], "energy_above_that_mixture_meV_per_atom": 8}, "notes_on_the_results": {"notes": ["Through its 5 O, Na shares edges with 8 Na and 4 Li, and corners with 4 Na (Na–O–Na 141°) and 12 Li. Through its 4 O, Li shares edges with 4 Na and 4 Li, and corners with 12 Na and 4 Li (Li–O–Li 115°).", "Another structure of this formula, one built by analogy with a form of RbLiO, in space group Pnma, lies 31 meV per atom above the crystal.", "The relaxed crystal is itself among the listed phases, one from OQMD.", "No moments survive from a start with parallel spins.", "The band gap is direct, at Γ."]}, "run_times": {"relaxation_and_ground_state": ["The learned potential PET-MAD, first guess at the structure, which DFT may not use (6 atoms): 12 s on 4 vCPUs (AMD EPYC).", "r²SCAN single point, 2 runs (6 atoms): 4 s (150 k-points, spin-polarised) and 4 s (640 k-points) on 4 vCPUs.", "r²SCAN relaxation (6 atoms, 150 k-points, 6 steps): 3 s on 4 vCPUs (AMD EPYC 9R45).", "r²SCAN single point with band energies, 2 runs (6 atoms, 150 k-points): 3 s (bands at 108 k-points) and 5 s (bands at 3 k-points) on 4 vCPUs.", "Together these used 2.1 vCPU-minutes."]}}